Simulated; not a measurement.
{"formula": "Ca3C3Se", "space_group": "P1", "property": "band gap", "method": {"name": "HSE06, without phonons or spin–orbit coupling, but for the values that name the coupling", "program": "dft", "known_error": "In our tests on 150 semiconductors to which it gave 1 to 4 eV, HSE06 missed the measured gap by 0.3 eV on average, and was up to about 1 eV too narrow in ionic ones."}, "notes": ["Coordinates of k are in the reciprocal axes of the conventional cell."], "caution": "The crystal's structure or ground state is in some doubt; see the notes after the results.", "structure": {"cell": {"a": 3.883, "b": 5.517, "c": 6.851, "alpha": 101.23, "beta": 106.39, "gamma": 108.14}, "sites": [["Ca", "1a", 0, 0, 0], ["Ca", "1a", 0.0215, 0.3741, 0.6708], ["Ca", "1a", 0.5132, 0.6645, 0.3814], ["C", "1a", 0.2139, 0.8382, 0.6595], ["C", "1a", 0.2653, 0.0049, 0.5422], ["C", "1a", 0.3083, 0.1619, 0.42], ["Se", "1a", 0.7444, 0.4644, 0.0339]], "relaxed_in": "r²SCAN", "starting_structure": "a calculated one from the Open Quantum Materials Database"}, "values": {"band_gap_eV": 1.4, "gap_type": "indirect", "valence_top_at": "zone-boundary point k = (0, 0.5, 0)", "conduction_bottom_at": "zone-boundary point k = (−0.5, 0.5, 0.5)", "least_direct_gap_eV": 2.0, "least_direct_gap_at": "zone-boundary point k = (0.5, 0, 0)", "band_gap_with_spin_orbit_eV": 1.4}, "ground_state": {"method": "r²SCAN", "program": "dft", "energy_above_hull_meV_per_atom": 104, "band_gap_eV": 1.01, "magnetic_order": "none"}, "notes_on_the_results": {"notes": ["Spin–orbit coupling doesn't change the gap in r²SCAN on this structure, and so is taken not to change HSE06's.", "The remaining notes are on the crystal's structure and ground state.", "Another structure of this formula, one from OQMD in space group P-6m2, lies 10 meV per atom below the crystal."]}, "run_times": {"this_property": ["HSE06 single point with band energies (7 atoms, 120 k-points, bands at 4 k-points): 19 s on 16 vCPUs (AMD EPYC).", "r²SCAN+SOC single point with band energies (7 atoms, 72 k-points, with a search for the band edges over many further k-points): 24 s on 16 vCPUs (AMD EPYC).", "Together these used 11 vCPU-minutes.", "Of these, the runs added for a study of the band edges with spin–orbit coupling (methods run: r²SCAN+SOC) used 6.4 vCPU-minutes.", "A calculation may also rest on runs that weren't added for it."]}}